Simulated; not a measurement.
{"formula": "Ti6CoZn", "space_group": "I4/mmm", "property": "relaxed structure and formation energy", "method": {"name": "r²SCAN", "program": "dft", "known_error": "On magnetic metals in our tests, it missed measured formation enthalpies by 0.08 eV per atom and volumes by 2% on average. Its competing phases and elements may have used any of our builds. Put on one zero, their energies agreed within 0.13 meV per atom in nine of ten, but about one magnetic run in fifty ended in another state."}, "notes": ["A learned potential took the relaxation's first steps, and DFT finished it. No distortion of lower symmetry was looked for, except any that an order of spins or orbitals brings, so the crystal may be unstable against one.", "The hull is built from a list of measured and predicted phases of these elements, in the same method. Most of those were relaxed by a learned potential and then loosely by DFT, which in a few left the potential's cell as it was.", "In our tests the cohesive energies of 22 transition metals missed by 0.4 eV per atom on average, and a compound carries its elements' errors in proportion.", "The states at the Fermi level are averaged over about 0.1 eV.", "A label such as Ti1 counts that element's sites, in the structure's order.", "The formation energy is relative to ω-Ti (lower in r²SCAN than its usual form), ferromagnetic fcc Co (lower in r²SCAN than its usual form) and hcp Zn.", "Our list of phases has no other structure of this formula, so none was compared.", "r²SCAN puts the magnetic metals Cr, Fe and Co too low in energy beside many of their compounds, so one that has been made can seem unstable, most of all where that element is among its competing phases. In our tests, the formation energies of CoSb, Co₂P, Zr₂Co, HfCo₂, FeGe, FeSi and Cr₃Si lay about 0.1 to 0.2 eV per atom above measured ones, but those of Pt's alloys with Cr or Fe (CrPt₃, FePt, FePt₃ and Fe₃Pt) lay about as far below.", "r²SCAN can give a metal moments that are too large, or that the real one lacks, and can choose the wrong order."], "caution": "Some of these results are doubtful; see the notes after them.", "values": {"formation_energy_eV_per_atom": -0.113, "energy_above_hull_meV_per_atom": 60, "cohesive_energy_eV_per_atom": 4.4, "band_gap_eV": 0.0, "states_at_fermi_level_per_eV_per_atom": 0.81, "unenhanced_sommerfeld_coefficient_mJ_per_K2_per_mol_of_atoms": 1.9, "density_g_per_cm3": 5.4, "volume_Å3_per_atom": 15.81, "magnetic_order": "antiferromagnetic", "kind_of_order_is_decided_in_this_method": false, "net_moment_μB_per_formula_unit": 0.0, "dimensions_of_bonding": 3, "is_polar": false, "nearest_neighbours_Å": {"Ti–Co": 2.68, "Ti–Zn": 2.68, "Ti–Ti": 2.87}, "neighbours": {"Ti1": "12 Ti (8 at 2.87 and 4 at 2.94 Å) [cuboctahedron]", "Ti2": "2 Co at 2.68 Å, 2 Zn at 2.68 Å and 9 Ti (4 at 2.87, 4 at 2.94 and 1 at 3.38 Å)", "Co": "8 Ti at 2.68 Å and 4 Zn at 2.94 Å [cuboctahedron]", "Zn": "8 Ti at 2.68 Å and 4 Co at 2.94 Å [cuboctahedron]"}, "lowest_mixture_of_other_formulas": [{"formula": "Ti4CoZn", "space_group": "P4/mmm", "share_of_atoms": 0.75, "formation_energy_eV_per_atom": -0.23, "structure_is_from": "OQMD"}, {"formula": "Ti", "share_of_atoms": 0.25}], "energy_above_that_mixture_meV_per_atom": 60}, "structure": {"cell": {"a": 4.152, "c": 14.672}, "sites": [["Ti", "4e", 0, 0, 0.25], ["Ti", "8g", 0, 0.5, 0.115], ["Co", "2a", 0, 0, 0], ["Zn", "2b", 0, 0, 0.5]], "relaxed_in": "r²SCAN", "before_relaxation": {"source": "a calculated one from the Alexandria database", "space_group": "I4/mmm", "cell": {"a": 4.136, "c": 14.743}, "sites": [["Ti", "4e", 0, 0, 0.2501], ["Ti", "8g", 0, 0.5, 0.1157], ["Co", "2a", 0, 0, 0], ["Zn", "2b", 0, 0, 0.5]]}}, "notes_on_the_results": {"notes": ["The magnetic order is undecided, since the lowest states are too close to rank with confidence."]}, "run_times": {"relaxation_and_ground_state": ["The learned potential PET-OMat, first guess at the structure, which DFT may not use (8 atoms): 11 s on 4 vCPUs (AMD EPYC).", "r²SCAN single point, 6 runs (8 atoms): from 8 s (72 k-points, spin-polarised) to 28 s (800 k-points, spin-polarised) on 4 vCPUs, summing to 82 s.", "r²SCAN single point, 5 runs (spin-polarised): from 8 s (16 atoms, 196 k-points, light settings) to 88 s (32 atoms, 144 k-points, light settings) on 16 vCPUs (AMD EPYC), summing to 2.7 min.", "r²SCAN relaxation (8 atoms, 400 k-points, spin-polarised, 6 steps): 18 s on 16 vCPUs (Intel Xeon).", "r²SCAN single point with band energies (16 atoms, 400 k-points, bands at 168 k-points, spin-polarised): 41 s on 16 vCPUs (AMD EPYC).", "Together these used 66 vCPU-minutes."]}}